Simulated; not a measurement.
{"material": "HfO2 with Al on 6.25% of the cation sites and compensating vacancies on 1.56% of the O sites, with the dopants filling adjacent cation planes in turn, normal to the polar phase's b axis, stress-free", "series": ["HfO2 with 2 Al on cation sites and 1 anion vacancy, in a cell of 32 formula units, stress-free: the dopants' arrangement changes", "HfO2 with 2 X on cation sites and 1 anion vacancy, in a cell of 32 formula units, with the dopants filling adjacent cation planes in turn, normal to the polar phase's b axis, stress-free: the element X changes", "HfO2 with 2n Al on cation sites and n anion vacancies, in a cell of 32 formula units, with the dopants filling adjacent cation planes in turn, normal to the polar phase's b axis, stress-free: the number n changes"], "method": "Plane-wave PAW DFT in our DFT code, with static nuclei, in a neutral periodic cell of 32 formula units, Hf30Al2O63. Structures were searched with the learned potential PET-MAD, which also proposed the steps, and relaxed on r²SCAN+rVV10's forces at the k-point (¼, ¼, ¼). Values in r²SCAN, PBEsol and LDA are each relaxed again in that functional, on its own lattice, and HSE06's are single points on the r²SCAN+rVV10 structures. Energies, gaps and charges are taken on four k-points that include Γ, after a search for lower electronic states, which also tries spin in the main method, and in the others if the gap is narrow. A gap is between the last filled and the first empty level there, a defect's included. The smooth cutoff is centred at 570 eV, or 510 eV in HSE06. The cell's edges are free and its angles held. The polar phase's long axis is a, its polar and spacer layers alternate along b, and its polar axis is c. Space groups are those of the pure oxides. The starting state was tested for a plateau by relaxing its atoms further, towards 0.001 eV/Å, and then its cell if they moved, and any fall of over 0.5 meV per formula unit was kept. The reversed states and any minimum on a route weren't tested so. Coordinations are Hoppe's effective ones, with their weighted bond lengths. The dopants' and vacancies' sites aren't searched again in the reversed state, so it can differ in energy. Uniform reversal is a climbing elastic band on which the rows of anions along c are held in step, as is the ions' net shift along a and b. The atoms are otherwise free. A barrier is its top over the starting state. That top wasn't tested for a second unstable direction, so a lower way may lie beside it. The polarisation is half the charge that a reversal moves along c, by Berry phases. Those phases, and the images' and the reversed state's energies, are at (¼, ¼, ¼). The steepest slope is the field along c at which the band's own path would run downhill throughout. Nothing is relaxed in a field, so it only estimates the intrinsic coercive field. Real films switch by nuclei and moving walls, at lower fields. The free path holds no atoms, and its barrier depends on the cell's size. It was searched with PET-MAD, on which its way between the saddles rests. The other methods have only the saddle that is highest in the main one.", "known_errors": ["The checks against measurements give mean differences, for r²SCAN+rVV10 unless another method is named. Our marks were set beforehand. A value's is in brackets, and changes between compositions or stresses have to be within 50% of their size, with 80% going the right way.", "The polarisation by the tetragonal route, against spontaneous ones inferred from Y-doped HfO2 films: 12% off on 3 values (mark 20%). This met our marks.", "That polarisation, against √3 times the remanent one of (111) HfO2 films with Ce, Y or Zr: 2.1 times as large on 5 values (mark 20%); the changes are 46% off; 2 of 2 go the right way. This missed our marks. A remanent value counts only the part of a film that is polar and switches.", "The steepest slope of a uniform reversal's energy against its polarisation, on the route where it's least, against the coercive fields along c of (111) HfO2 films with Ce, Y or Zr: 7.7 times as large on 5 values (mark 50%). This missed our marks. Films switch by nuclei and moving walls.", "Barriers have no measured values. Other dopants weren't checked, nor the effects of vacancies or strain.", "VASP's r²SCAN+rVV10 differs by 4% on 22 barriers (of 74 meV per formula unit on average).", "In undoped crystals, on 24 barriers (of 106 meV per formula unit on average), the differences from the RPA are 5% for r²SCAN+rVV10, 7% for r²SCAN, 5% for PBEsol, 9% for LDA and 12% for HSE06.", "The free path is searched twice, the second time harder, and the lower sound one is kept. ", "Our DFT code warns that the Berry phases' mesh is coarse, but 2×2×4 k-points changed 15 polarisations by 0.3% at most.", "Another quasi-random arrangement of the dopants changed 48 uniform barriers by 11% on average, and 37 meV per formula unit at most."], "starting_state": {"r²SCAN+rVV10": {"a_b_c_A": [5.232, 5.004, 5.045], "volume_per_cation_site_A3": 33.03, "by_element": {"Al": {"coordination": 5.2, "bond_A": 1.914, "bader_charge_e": 2.59}, "Hf": {"coordination": 6.6, "bond_A": 2.122, "bader_charge_e": 2.73}, "O": {"coordination": 3.3, "bond_A": 2.106, "bader_charge_e": -1.38}}, "mean_anion_shifts_from_fluorite_A": {"tetragonal_along_a": 0.36, "polar_along_c": 0.236, "antipolar_along_c": 0.262}}, "gap_eV": {"r²SCAN+rVV10": 4.28, "HSE06": 5.47}}, "uniform_reversal": {"by the tetragonal structure": {"motion": "The threefold oxygens go back through their fluorite sites, and the same layers end polar.", "barrier_meV_per_formula_unit": {"r²SCAN+rVV10": 32.3, "r²SCAN": 31.9, "PBEsol": 32.7, "LDA": 33.1, "HSE06": 29.3}, "polarisation_uC_per_cm2": {"r²SCAN+rVV10": 45.7, "r²SCAN": 43.2, "PBEsol": 46.4, "LDA": 49.2}, "steepest_slope_as_a_field_there_and_back_MV_per_cm": {"r²SCAN+rVV10": [11.0, 6.6], "r²SCAN": [11.3, 5.9], "PBEsol": [11.1, 7.2], "LDA": [11.1, 6.5]}, "reversed_state's_energy_meV_per_formula_unit": {"r²SCAN+rVV10": 14.6, "r²SCAN": 16.9, "PBEsol": 12.9, "LDA": 11.0}, "r²SCAN+rVV10": {"tetragonal_minimum": "yes", "anions'_mean_travel_against_the_cations_A": 0.495, "effective_charge_of_an_anion_over_that_travel_e": -1.93, "images": {"charge_switched_uC_per_cm2": [0.0, 6.0, 13.1, 21.2, 30.0, 40.9, 48.4, 55.2, 63.7, 71.3, 78.8, 85.7, 91.4], "energy_meV_per_formula_unit": [0.0, 8.1, 23.8, 31.9, 27.9, 20.3, 15.8, 20.8, 28.8, 32.5, 26.1, 18.5, 14.6], "largest_force_left_eV_per_A": 0.05}}, "top": {"r²SCAN+rVV10": {"a_b_c_A": [5.208, 5.03, 5.051], "volume_per_cation_site_A3": 33.08, "by_element": {"Al": {"coordination": 4.0, "bond_A": 1.818, "bader_charge_e": 2.58}, "Hf": {"coordination": 6.4, "bond_A": 2.119, "bader_charge_e": 2.73}, "O": {"coordination": 3.1, "bond_A": 2.094, "bader_charge_e": -1.38}}, "mean_anion_shifts_from_fluorite_A": {"tetragonal_along_a": 0.323, "polar_along_c": -0.146, "antipolar_along_c": -0.119}}, "gap_eV": {"r²SCAN+rVV10": 4.45, "HSE06": 5.64}}}, "with the layers changing roles": {"motion": "The spacer layers turn polar as the polar ones turn into spacers. Halfway is the Pbcn structure, or the tetragonal one where the antipolar shift vanishes.", "barrier_meV_per_formula_unit": {"r²SCAN+rVV10": 63.1, "r²SCAN": 41.6, "PBEsol": 62.4, "HSE06": 32.6}, "HSE06_along_the_band": {"about": "The r²SCAN+rVV10 top is image 8, where the start is 0. HSE06 was run on each inner image whose r²SCAN+rVV10 energy over the start is positive and exceeds 80% of HSE06's at that top, and its highest counts as its top. Its own path wasn't relaxed.", "energy_by_image_meV_per_formula_unit": {"2": 19.1, "3": 25.2, "4": 20.0, "5": 6.0, "6": -2.0, "7": 12.3, "8": 29.6, "9": 32.6, "10": 25.6}}, "another_way": "In r²SCAN+rVV10 this band keeps an antipolar shift halfway, as the Pbcn structure does. A second band to the same state, begun by the tetragonal structure, has a barrier of 42.2 meV per formula unit. So this route's other values aren't for the lowest way to that state.", "polarisation_uC_per_cm2": {"r²SCAN+rVV10": 44.3, "r²SCAN": 41.8, "PBEsol": 44.9, "LDA": 47.9}, "steepest_slope_as_a_field_there_and_back_MV_per_cm": {"r²SCAN+rVV10": [13.7, 11.8], "r²SCAN": [15.3, 8.8], "PBEsol": [13.2, 11.0]}, "reversed_state's_energy_meV_per_formula_unit": {"r²SCAN+rVV10": 8.4, "r²SCAN": 8.1, "PBEsol": 9.3, "LDA": 9.6}, "no_field": "In LDA the band takes another way, or is too irregular for one.", "antipolar_shift_near_halfway_A": {"r²SCAN+rVV10": 0.37, "r²SCAN": 0.38, "PBEsol": 0.37, "LDA": 0.02}, "r²SCAN+rVV10": {"anions'_mean_travel_against_the_cations_A": 0.48, "effective_charge_of_an_anion_over_that_travel_e": -1.94, "images": {"charge_switched_uC_per_cm2": [0.0, 8.7, 17.6, 25.5, 31.8, 38.5, 43.6, 47.1, 54.6, 61.3, 69.5, 79.2, 88.7], "energy_meV_per_formula_unit": [0.0, 12.4, 37.1, 53.5, 57.4, 53.3, 50.8, 57.0, 63.3, 58.6, 42.6, 19.5, 8.4], "largest_force_left_eV_per_A": 0.04}}, "top": {"r²SCAN+rVV10": {"a_b_c_A": [5.464, 4.982, 5.096], "volume_per_cation_site_A3": 34.68, "by_element": {"Al": {"coordination": 4.6, "bond_A": 1.867, "bader_charge_e": 2.59}, "Hf": {"coordination": 5.8, "bond_A": 2.083, "bader_charge_e": 2.73}, "O": {"coordination": 2.9, "bond_A": 2.068, "bader_charge_e": -1.38}}, "mean_anion_shifts_from_fluorite_A": {"tetragonal_along_a": 0.47, "polar_along_c": -0.067, "antipolar_along_c": 0.296}}, "gap_eV": {"r²SCAN+rVV10": 4.44, "HSE06": 5.65}}}, "across the cation planes": {"motion": "The threefold oxygens go on through a plane of cations, by the Pbcm structure. That moves charge the opposite way to the other two routes.", "barrier_meV_per_formula_unit": {"r²SCAN+rVV10": 175.1, "r²SCAN": 187.4, "PBEsol": 174.1, "LDA": 170.6, "HSE06": 202.6}, "polarisation_uC_per_cm2": {"r²SCAN+rVV10": 74.4, "r²SCAN": 76.1, "PBEsol": 73.8, "LDA": 73.0}, "steepest_slope_as_a_field_there_and_back_MV_per_cm": {"r²SCAN+rVV10": [17.3, 19.0], "r²SCAN": [18.0, 19.7], "PBEsol": [18.0, 18.3], "LDA": [18.9, 19.0]}, "reversed_state's_energy_meV_per_formula_unit": {"r²SCAN+rVV10": 0.0, "r²SCAN": 0.0, "PBEsol": 0.0, "LDA": 0.0}, "r²SCAN+rVV10": {"anions'_mean_travel_against_the_cations_A": 0.77, "effective_charge_of_an_anion_over_that_travel_e": -2.02, "images": {"charge_switched_uC_per_cm2": [0.0, 8.4, 19.3, 33.6, 51.9, 72.1, 97.2, 114.6, 128.5, 140.6, 148.8], "energy_meV_per_formula_unit": [0.0, 11.2, 45.9, 95.3, 152.0, 175.0, 144.5, 95.9, 53.3, 9.9, 0.0], "largest_force_left_eV_per_A": 0.07}}, "top": {"r²SCAN+rVV10": {"a_b_c_A": [5.222, 4.954, 4.997], "volume_per_cation_site_A3": 32.31, "by_element": {"Al": {"coordination": 4.8, "bond_A": 1.881, "bader_charge_e": 2.59}, "Hf": {"coordination": 6.1, "bond_A": 2.109, "bader_charge_e": 2.71}, "O": {"coordination": 3.0, "bond_A": 2.08, "bader_charge_e": -1.38}}, "mean_anion_shifts_from_fluorite_A": {"tetragonal_along_a": 0.347, "polar_along_c": 0.598, "antipolar_along_c": 0.623}}, "gap_eV": {"r²SCAN+rVV10": 3.87, "HSE06": 4.98}}}}, "easiest_uniform_route": {"r²SCAN+rVV10": "by the tetragonal structure", "r²SCAN": "by the tetragonal structure", "PBEsol": "by the tetragonal structure", "HSE06": "by the tetragonal structure", "note": "r²SCAN+rVV10 counts the second band with the layers changing roles. The other methods have only the first bands."}, "lowest_free_path_found": {"search": "PET-MAD relaxed 14 paths, towards 3 reversed states. The one that was kept, by its r²SCAN+rVV10 top, began as the route by the tetragonal structure, taken as a moving front. It has 3 high summits in PET-MAD, of which r²SCAN+rVV10 refined 1. No path began from the second, lower band with the layers changing roles, which might have led to a lower one.", "barrier_meV_per_formula_unit": {"r²SCAN+rVV10": 22.0, "r²SCAN": 21.9, "PBEsol": 22.7, "LDA": 20.2, "HSE06": 18.3}, "r²SCAN+rVV10": {"barrier_eV_per_cell": 0.7, "barrier_over_the_lowest_uniform_one": 0.68, "rows_of_oxygen_at_the_top": {"under a fifth of the way": 4, "on their way": 4, "over four fifths of the way": 0}}, "top": {"r²SCAN+rVV10": {"a_b_c_A": [5.187, 5.04, 5.055], "volume_per_cation_site_A3": 33.04, "by_element": {"Al": {"coordination": 4.0, "bond_A": 1.794, "bader_charge_e": 2.58}, "Hf": {"coordination": 6.5, "bond_A": 2.124, "bader_charge_e": 2.73}, "O": {"coordination": 3.1, "bond_A": 2.092, "bader_charge_e": -1.38}}, "mean_anion_shifts_from_fluorite_A": {"tetragonal_along_a": 0.307, "polar_along_c": 0.112, "antipolar_along_c": 0.109}}, "gap_eV": {"r²SCAN+rVV10": 4.68, "HSE06": 5.87}}}, "changes": {"from": "HfO2 with Al on 6.25% of the cation sites and compensating vacancies on 1.56% of the O sites, stress-free", "the barrier to uniform reversal by the tetragonal structure, in meV per formula unit": {"r²SCAN+rVV10": -27.8, "r²SCAN": -23.9, "PBEsol": -23.4, "LDA": -26.9, "HSE06": -25.1, "methods_agree_on_the_sign": "yes"}, "the barrier to uniform reversal with the layers changing roles, in meV per formula unit": {"r²SCAN+rVV10": -12.2, "r²SCAN": -10.7, "PBEsol": -13.0, "HSE06": -10.3, "methods_agree_on_the_sign": "yes among these, but there is no value in LDA", "note": "The other case's record lists a doubt on this."}, "the barrier to uniform reversal across the cation planes, in meV per formula unit": {"r²SCAN+rVV10": 20.5, "r²SCAN": 18.8, "PBEsol": 20.9, "LDA": 22.9, "HSE06": 18.9, "methods_agree_on_the_sign": "yes"}, "the barrier on the lowest free path found, in meV per formula unit": {"methods_agree_on_the_sign": "yes", "note": "In the other case the free path's top may not be its true saddle. The two paths lead to different reversed states, by different routes, which the methods can rank differently."}, "the polarisation that reverses by the tetragonal structure, in μC/cm²": {"r²SCAN+rVV10": 1.2, "r²SCAN": 1.3, "PBEsol": 1.0, "LDA": 0.9, "methods_agree_on_the_sign": "yes"}, "the polarisation that reverses across the cation planes, in μC/cm²": {"r²SCAN+rVV10": 2.0, "r²SCAN": 2.2, "PBEsol": 2.4, "LDA": 2.3, "methods_agree_on_the_sign": "yes"}}, "r²SCAN+rVV10_structure_at_the_top_by_the_tetragonal_structure": {"cell_A": [[10.415, 0.0, 0.0], [0.0, 10.059, 0.0], [0.0, 0.0, 10.102]], "fractional_positions": {"Al": "0.9983 0.0020 0.0126; 0.0273 0.0321 0.5544", "Hf": "0.9996 0.2331 0.2667; 0.0066 0.2424 0.7768; 0.9968 0.4995 0.0140; 0.9864 0.5046 0.5228; 0.0093 0.7388 0.2505; 0.9993 0.7594 0.7645; 0.2579 0.0078 0.2804; 0.2648 0.0101 0.7789; 0.2353 0.2467 0.0320; 0.2372 0.2541 0.5236; 0.2573 0.5083 0.2796; 0.2542 0.5137 0.7778; 0.2362 0.7569 0.0179; 0.2300 0.7528 0.5206; 0.4874 0.0112 0.0289; 0.4888 0.0068 0.5284; 0.5070 0.2526 0.2818; 0.5091 0.2504 0.7801; 0.4879 0.5064 0.0293; 0.4852 0.5083 0.5348; 0.5124 0.7444 0.2814; 0.5098 0.7447 0.7834; 0.7428 0.0031 0.2602; 0.7598 0.0004 0.7712; 0.7438 0.2409 0.0186; 0.7471 0.2364 0.5199; 0.7583 0.4954 0.2726; 0.7575 0.5033 0.7761; 0.7446 0.7443 0.0311; 0.7359 0.7394 0.5313", "O": "0.1463 0.1229 0.1628; 0.0967 0.1066 0.4105; 0.1474 0.1221 0.6568; 0.1018 0.1093 0.9098; 0.0803 0.3555 0.1180; 0.1654 0.3484 0.3616; 0.0787 0.3582 0.6183; 0.1626 0.3580 0.8711; 0.1439 0.6231 0.1445; 0.1053 0.6080 0.3915; 0.1369 0.6243 0.6447; 0.1040 0.6189 0.8925; 0.0755 0.8635 0.0966; 0.1542 0.8513 0.3526; 0.0706 0.8689 0.6014; 0.1711 0.8507 0.8484; 0.3935 0.1442 0.1518; 0.3533 0.1399 0.4028; 0.3963 0.1417 0.6526; 0.3564 0.1433 0.9032; 0.3298 0.4010 0.1214; 0.4120 0.3995 0.3777; 0.3253 0.4035 0.6215; 0.4145 0.4023 0.8707; 0.3959 0.6448 0.1496; 0.3547 0.6435 0.3996; 0.3878 0.6458 0.6516; 0.3563 0.6418 0.9000; 0.3282 0.9049 0.1161; 0.4176 0.8983 0.3686; 0.3227 0.9065 0.6112; 0.4180 0.8998 0.8717; 0.6388 0.1255 0.1444; 0.6012 0.1147 0.3950; 0.6475 0.1148 0.6443; 0.6051 0.1149 0.8967; 0.5872 0.3743 0.1401; 0.6651 0.3570 0.3818; 0.5807 0.3615 0.6303; 0.6610 0.3652 0.8856; 0.6463 0.6243 0.1564; 0.6052 0.6135 0.4047; 0.6357 0.6150 0.6567; 0.6081 0.6187 0.9077; 0.5919 0.8745 0.1369; 0.6744 0.8625 0.3851; 0.5783 0.8597 0.6306; 0.6691 0.8607 0.8836; 0.8976 0.1048 0.1246; 0.8492 0.1266 0.3769; 0.9050 0.1263 0.6344; 0.8487 0.1536 0.8747; 0.8387 0.3689 0.1331; 0.9147 0.3904 0.3730; 0.8289 0.3877 0.6229; 0.9137 0.3986 0.8669; 0.8951 0.6109 0.1428; 0.8589 0.6503 0.3919; 0.8878 0.6280 0.6483; 0.8557 0.6450 0.8949; 0.8450 0.8542 0.1710; 0.8326 0.8765 0.6312; 0.9211 0.9102 0.8770"}}, "notes_on_the_results": {"doubts": ["In LDA the band with the layers changing roles settled on another way than in r²SCAN+rVV10, so its top (37.6 meV per formula unit) isn't counted as this route's barrier."]}, "run_times": ["tighter r²SCAN+rVV10 relaxations of the phases in our DFT code, 5 runs (95 atoms): 108 to 261 s each on 8 vCPUs (Intel Xeon).", "one route's r²SCAN+rVV10 relaxations and elastic bands in our DFT code, with starts and steps from PET-MAD, 5 runs (95 atoms): 585 to 2,267 s each on 8 vCPUs (AMD EPYC, Intel Xeon).", "a search for paths with PET-MAD, and its r²SCAN+rVV10 saddles in our DFT code, 2 runs (95 atoms): 952 to 1,285 s each on 16 vCPUs (AMD EPYC).", "r²SCAN+rVV10 single points in our DFT code, with a search for lower electronic states and Bader charges (95 atoms): 5,547 s on 8 vCPUs (Intel Xeon).", "the phases, bands and saddle relaxed again in r²SCAN, in our DFT code, with steps from PET-MAD (95 atoms): 2,192 s on 8 vCPUs (AMD EPYC).", "tighter r²SCAN relaxations of the phases in our DFT code (95 atoms): 500 s on 8 vCPUs (AMD EPYC).", "r²SCAN single points in our DFT code, with a search for lower electronic states (95 atoms): 1,053 s on 8 vCPUs (AMD EPYC).", "the phases, bands and saddle relaxed again in PBEsol, in our DFT code, with steps from PET-MAD (95 atoms): 3,613 s on 8 vCPUs (Intel Xeon).", "tighter PBEsol relaxations of the phases in our DFT code (95 atoms): 309 s on 8 vCPUs (AMD EPYC).", "PBEsol single points in our DFT code, with a search for lower electronic states (95 atoms): 826 s on 8 vCPUs (Intel Xeon).", "the phases, bands and saddle relaxed again in LDA, in our DFT code, with steps from PET-MAD (95 atoms): 6,861 s on 8 vCPUs (Intel Xeon).", "tighter LDA relaxations of the phases in our DFT code (95 atoms): 217 s on 8 vCPUs (AMD EPYC).", "LDA single points in our DFT code, with a search for lower electronic states (95 atoms): 230 s on 8 vCPUs (AMD EPYC 9755).", "HSE06 single points in our DFT code, with a search for lower electronic states (95 atoms): 5,612 s on 16 vCPUs (Intel Xeon).", "r²SCAN+rVV10 single points in our DFT code, with a search for lower electronic states and Berry phases (95 atoms): 5,876 s on 8 vCPUs (Intel Xeon).", "r²SCAN single points in our DFT code, with a search for lower electronic states and Berry phases (95 atoms): 2,541 s on 8 vCPUs (AMD EPYC).", "PBEsol single points in our DFT code, with a search for lower electronic states and Berry phases (95 atoms): 1,646 s on 8 vCPUs (Intel Xeon).", "LDA single points in our DFT code, with a search for lower electronic states and Berry phases (95 atoms): 823 s on 8 vCPUs (AMD EPYC 9755).", "r²SCAN+rVV10 single points in our DFT code, with a search for lower electronic states (95 atoms): 233 s on 8 vCPUs (AMD EPYC).", "HSE06 single points in our DFT code, with a search for lower electronic states (95 atoms): 77 s on one H100."]}